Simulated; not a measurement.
{"formula": "Ce2NiMnS5", "space_group": "Cmc2_1", "property": "a calculation that gave no result", "of": {"calculation": "relaxation and ground state"}, "method": {"name": "r²SCAN", "program": "dft"}, "structure": {"cell": {"a": 3.796, "b": 15.797, "c": 11.368}, "sites": [["Ce", "4a", 0, 0.115, 0], ["Ce", "4a", 0, 0.1262, 0.3599], ["Ni", "4a", 0, 0.4402, 0.0856], ["Mn", "4a", 0, 0.1762, 0.6841], ["S", "4a", 0, 0.0208, 0.6762], ["S", "4a", 0, 0.3056, 0.0234], ["S", "4a", 0, 0.3085, 0.3368], ["S", "4a", 0, 0.3364, 0.6782], ["S", "4a", 0, 0.4989, 0.911]], "relaxed_in": null, "starting_structure": "a calculated one from the Alexandria database"}, "notes_on_the_results": {"notes": ["It was stopped before it finished."]}, "run_times": {"relaxation_and_ground_state": ["The learned potential PET-OMat, first guess at the structure, which DFT may not use (18 atoms): 9 s on 4 vCPUs (Intel Xeon).", "r²SCAN single point (18 atoms, 24 k-points, spin-polarised): 26 min on 4 vCPUs (Intel Xeon).", "r²SCAN single point, 56 runs (spin-polarised): from 2.5 min (18 atoms, 120 k-points, light settings) to 1.8 h (36 atoms, 72 k-points, light settings) on 16 vCPUs, summing to 19 h.", "r²SCAN single point (36 atoms, 160 k-points, spin-polarised): 49 min on 32 vCPUs (Intel Xeon).", "r²SCAN relaxation, 4 runs (18 atoms, spin-polarised): from 15 min (120 k-points, 9 steps) to 32 min (270 k-points, 8 steps) on 16 vCPUs (Intel Xeon), summing to 95 min.", "r²SCAN relaxation, 5 runs (36 atoms, 60 k-points, spin-polarised): from 1.7 h to 4.0 h (both of those: 13 steps) on 32 vCPUs (Intel Xeon), summing to 14 h.", "r²SCAN single point, stopped by an error (36 atoms, 72 k-points, spin-polarised, light settings): 82 min on 16 vCPUs (Intel Xeon).", "r²SCAN single point, with its SCF unconverged, 6 runs (36 atoms, spin-polarised): from 16 min (72 k-points, light settings) to 70 min (160 k-points) on 16 vCPUs (Intel Xeon), summing to 3.9 h.", "r²SCAN relaxation, with its SCF unconverged, 5 runs (36 atoms, 60 k-points, spin-polarised): 4.3 to 24 min each on 16 vCPUs, summing to 59 min.", "Together these used 913 vCPU-hours."]}}